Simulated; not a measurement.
{"formula": "CaGe", "space_group": "Cmcm", "property": "surface energy and work function", "of": {"face": "(0 0 1)", "termination": "CaGe, with CaGe at 2.00 Å beneath it as cut"}, "method": {"name": "r²SCAN on a slab", "program": "dft", "known_error": "In our r²SCAN tests, work functions were 0.2 eV too low on average and up to 0.7 (37 faces of 16 crystals), and five elements' mean surface energies within 21% of measurement; compounds' are untested."}, "notes": ["The surface stress is rough: in our test on one face of a metal, it went from 0.8 to 1.9 N/m with the mesh and the thickness.", "The cut breaks 16.3 Ca–Ge (3.10 Å), 4.1 Ca–Ca (3.55 Å) and 4.1 Ge–Ge (2.58 Å) bonds per nm², for the two new faces together.", "The slab is bare and stoichiometric. A learned potential (PET-OMat) chose its cut and starting positions, from which r²SCAN relaxed it. A reconstruction may have been missed, and no other thickness was tried."], "values": {"surface_energy_J_per_m2": 0.7, "work_function_eV": 3.27, "tensile_surface_stress_averaged_over_directions_N_per_m": 1.9, "outer_atoms_move_out_from_slab_middle_A": {"Ca": 0.23, "Ge": 0.12}}, "structure": {"cell": {"a": 4.559, "b": 10.782, "c": 4.006}, "sites": [["Ca", "4c", 0, 0.1362, 0.25], ["Ge", "4c", 0, 0.4243, 0.25]], "relaxed_in": "r²SCAN", "starting_structure": "a calculated one from the Materials Project", "slab": {"atoms": 16, "thickness_A": 16.0, "surface_cell": {"a": 4.56, "b": 5.85, "gamma": 67.1}}}, "ground_state": {"method": "r²SCAN", "program": "dft", "energy_above_hull_meV_per_atom": 0, "magnetic_order": "none"}, "notes_on_the_results": {"notes": ["Another cut of this face gives 0.83 J/m²."]}, "run_times": {"this_property": ["The learned potential PET-OMat, first guess at the structure, which DFT may not use (4 atoms): 8 s on 4 vCPUs (AMD EPYC).", "The learned potential PET-OMat, screening and relaxations of candidate slabs, 3 runs (at most 112 atoms): from 20 s (1 face) to 80 s (12 faces) on 16 vCPUs, summing to 2.3 min.", "r²SCAN relaxation in a fixed cell, 4 runs (cell with vacuum): from 10 s (12 atoms, 72 k-points, 4 steps) to 2.4 min (32 atoms, 35 k-points, 5 steps) on 16 vCPUs (AMD EPYC), summing to 3.3 min.", "r²SCAN single point, 5 runs: from 14 s (12 atoms, 168 k-points, cell with vacuum) to 2.1 min (32 atoms, 70 k-points, cell with vacuum) on 16 vCPUs (AMD EPYC), summing to 3.5 min.", "r²SCAN single point, 3 runs (4 atoms): from 15 s (2,448 k-points) to 32 s (2,184 k-points) on 4 vCPUs (AMD EPYC), summing to 71 s.", "Together these used 2.5 vCPU-hours.", "These runs were for 4 cuts of its faces together."]}}